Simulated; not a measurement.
{"formula": "Ba3AlN3", "space_group": "P6_3/m", "property": "Bader charges", "method": {"name": "r²SCAN, with Bader's analysis of the density", "program": "our DFT code", "known_error": "In our tests on over 100 crystals, our DFT code's and VASP's mean charges of an element differed by 0.01 e in the median, and by about 0.3 e at most, in perchlorates, where our DFT code's match a calculation with all the electrons."}, "notes": ["A Bader charge is not an oxidation state: in a salt it's usually smaller, and in an alloy it also counts how the atoms share the space.", "Our own script averages the atoms' charges, and gives any maximum of the density on a bond between two like atoms of a non-metal or metalloid to those atoms."], "structure": {"cell": {"a": 8.16, "c": 5.632}, "sites": [["Ba", "6h", 0.3623, 0.0647, 0.25], ["Al", "2c", "1/3", "2/3", 0.25], ["N", "6h", 0.1211, 0.6915, 0.25]], "relaxed_in": "r²SCAN", "starting_structure": "a calculated one from the Materials Project"}, "values": {"mean_charges_e": {"Ba": 1.34, "Al": 2.26, "N": -2.09}, "mean_basin_volumes_Å3": {"Ba": 29.4, "Al": 6.3, "N": 22.6}}, "ground_state": {"method": "r²SCAN", "program": "our DFT code", "energy_above_hull_meV_per_atom": 79, "magnetic_order": "none"}, "notes_on_the_results": {"notes": ["The remaining notes are on the crystal's structure and ground state.", "Another structure of this formula, one built by analogy with a form of Ca₃AlN₃, in space group P2_1/c, lies 22 meV per atom below the crystal.", "At its size, the gap in r²SCAN is typically 20 to 40% too narrow, by our tests, and can be under half the real one."]}, "run_times": {"this_property": ["Our DFT code, r²SCAN single point with Bader charges (14 atoms, 175 k-points): 28 s on 4 vCPUs (Intel Xeon)."]}}